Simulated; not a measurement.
{"formula": "La2RuZn", "space_group": "P2_1/m", "property": "core-level binding energy in X-ray photoemission", "of": {"line": "Ru 3d5/2"}, "method": {"name": "HSE06 without the valence electrons' spin–orbit coupling, with a core electron lifted to the Fermi level on one atom in a supercell of 32 atoms, and the valence electrons relaxed (ΔSCF)", "program": "dft", "known_error": "In our tests without moments, this calculation in HSE06 put 15 measured lines of elements past Ti too low by 0.4 to 2.8 eV, so only differences between one element's crystals should be set against measurements."}, "notes": ["The energies are the calculation's own, with no measured line to set their scale. In the supercell, the DFT code's search for a lower state of the electrons was off. Satellites, vibrations and surfaces are left out."], "structure": {"cell": {"a": 6.233, "b": 4.042, "c": 8.605, "beta": 110.4}, "sites": [["La", "2e", 0.1842, 0.25, 0.4071], ["La", "2e", 0.7288, 0.25, 0.9524], ["Ru", "2e", 0.1105, 0.25, 0.7784], ["Zn", "2e", 0.6472, 0.25, 0.284]], "relaxed_in": "r²SCAN", "starting_structure": "a calculated one from the Open Quantum Materials Database"}, "values": {"binding_energy_from_the_fermi_level_eV": 277.16, "counted_from": "the Fermi level"}, "ground_state": {"method": "r²SCAN", "program": "dft", "energy_above_hull_meV_per_atom": 68, "magnetic_order": "none"}, "notes_on_the_results": {"notes": ["The same calculation in plain r²SCAN gives 279.19 eV. Part of that difference is the core's own, and alike in all of the element's crystals."]}, "run_times": {"this_property": ["HSE06 single point (8 atoms, 144 k-points): 91 s on 16 vCPUs (Intel Xeon).", "HSE06 ΔSCF core-level binding energy from a ground state and a spin-polarised core-hole run (32 atoms, 36 k-points): 64 min on 32 vCPUs (Intel Xeon).", "r²SCAN single point (8 atoms, 144 k-points): 19 s on 4 vCPUs (AMD EPYC).", "r²SCAN ΔSCF core-level binding energy from a ground state and a spin-polarised core-hole run (32 atoms, 36 k-points): 3.8 min on 16 vCPUs (AMD EPYC).", "Together these used 35 vCPU-hours."]}}